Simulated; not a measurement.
{"property": "capture of carriers at a defect's level", "host": "β-Ga₂O₃", "formula": "Ga2O3", "space_group": "C2/m", "defect": "Hf on a site of Ga next to Ti on a site of Ga", "symbol": "Hf_Ga–Ti_Ga", "level": "(+2/+1)", "lies_on": "site 2 of Ga's 2 kinds (6 O at a mean 2.00 Å in the crystal) and site 2 of Ga's 2 kinds (6 O at a mean 2.00 Å in the crystal)", "series": ["Capture at the levels of Hf_Ga–Ti_Ga in β-Ga₂O₃", "Capture at the (+2/+1) level of Hf_Ga in β-Ga₂O₃, alone and with a neighbouring defect", "Capture at the (+2/+1) level of Ti_Ga in β-Ga₂O₃, alone and with a neighbouring defect"], "method": "Every value is calculated by DFT, and not measured, in our plane-wave PAW DFT code. Each is under its method's name: the screened hybrid HSE06; DD-r²SCAN, which is r²SCAN with a share of 1/ε∞ = 0.265 of unscreened exact exchange; the middle-range hybrid HISS; or plain r²SCAN, whose gap is too narrow. The cell has 170 sites, on r²SCAN's lattice, with one mean-value k-point and smooth cutoffs centred on 510 eV (HSE06 and HISS) and 540 eV (DD-r²SCAN and r²SCAN). Each charge's start came from a search of many sites, shapes and spins in r²SCAN and HSE06, on an earlier build. HSE06 relaxed those starts. To find two states that a downhill path joins, one charge's structure is then given the other charge and relaxed. Each method relaxed both states at those spins, and followed each along the line through the minima, with closed shells kept unpolarised. Lower electronic states were searched for at both minima's structures, and not at the other points. The points take a looser SCF tolerance than the default, which moved a test's energy by under 0.2 meV. Where the carrier leaves its orbital on the defect, the difference of the two curves is extended as a straight line. Levels have Kumagai and Oba's correction (Phys. Rev. B 89, 195205), and count from that method's own band edges. The ions beyond the cell are added, as a second vibration that a point charge displaces, to the relaxation energies, Huang–Rhys factors, light, barriers and cross-sections. Cross-sections follow Alkauskas, Yan and Van de Walle (Phys. Rev. B 90, 075202), on each method's anharmonic curves. All take HSE06's electron–phonon coupling with the bands within 26 meV of the edge, uncorrected for the cell's charge, and a point charge's Sommerfeld factor at HSE06's harmonic mean mass. That analysis is by our own code. There is no spin–orbit coupling, dispersion term, vibrational entropy or narrowing of the gap by vibrations.", "lab_check": {"result": "This kind missed most of the marks that were set before it was compared with measurements. Only its levels passed. The figures are HSE06's, mostly for Si, Ge and GaN, and no gate oxide or silicon nitride was checked.", "levels": "Passed in HSE06 and DD-r²SCAN, and missed in the other two. 55 of 57 were found, and missed by 0.13 eV on average (10% of the gap), and by up to 0.67. DD-r²SCAN's missed by 0.13, HISS's by 0.18 and r²SCAN's by 0.28. Differences within a host missed by 0.14 eV, which is 90% of their mean size, though those over 0.2 eV had the right sign in 93% of pairs. The only three in oxides (Ga₂O₃ and ZnO) were all about 0.4 eV too shallow (34 to 71% of their depth). HSE06's gaps of GaN and AlN are 8% too narrow, and the other hybrids' 5 to 16% too wide. Oxides' gaps may be further off.", "relaxation_energies": "Missed. 20 were too large by 0.17 eV on average (53% of the measured mean), as an offset and not a factor, and the other hybrids' were larger still. In GaN about 0.07 eV of that comes from how the measured ones are defined. Changes within a host were good to 28%, and those over 0.1 eV had the right sign in 96% of pairs. Ten phonon energies were 37% too low, largely as they leave out the ions beyond the cell.", "light": "Missed. All 16 energies were too low, by 0.45 eV on average (17%; DD-r²SCAN's missed by 12% and HISS's by 11%) and by up to 1.3 in ZnO, though changes over 0.2 eV within a host all had the right sign. Ten widths in GaN were within 11% on average, but their order was unreliable.", "cross_sections": "Missed badly. 30 of 44 got a value. The 16 that release under three times their relaxation energy were off by a median factor of 10, and by up to 10⁵. The other 14 were off by a median factor of about 6,000, and by up to 10¹⁰ or more, nearly all too low, as were all 7 at attractive centres.", "barriers": "Missed. The cross-sections' own had a value for only 11, which missed by 0.02 eV on average, or as much as their size. Of the 16 classical barriers on the curves, 8 were under 0.1 eV, and the rest were 0.12 to 2.3 eV. So a high barrier or a small cross-section here doesn't show that the real capture is slow."}, "known_error": "A random sample, of 69 levels of 25 defects, was repeated in HSE06 in a cell about twice as large, at one k-point. In gaps over 2 eV the levels moved by 0.3% of the gap on average, the relaxation energies by 1.5% of their mean and the barriers by 5% of theirs. In narrower gaps those were 1.3%, 7% and 27%, the last mostly in a few cases. Cross-sections typically moved under twofold, but at worst by over 10⁵ (in Ge). By the later, fuller set of those repeats, about one in nine distances between the minima, and one in seven Huang–Rhys factors, moved by 10% or more. Searching 26 crossings in all coordinates changed their barriers by about 20% of their mean, and lowered 5 by over 0.1 eV. In a small cell, VASP's HSE06 repeated 172 sums of the two relaxation energies to 0.3% of their mean in the wider gaps, and to 0.5% in the narrower. In one more it ended in another electronic state, and was 55% higher. A barrier that rests on an extended curve is rough. Searching 61 defects again, with three times the random moves, found a lower state at 7 of their 183 stable charges (4%).", "definitions": "Q is the mass-weighted distance along the straight line from the higher charge's minimum (x = 0) to the lower's (x = 1). A charge's relaxation energy is its energy at the other's structure above its own minimum. Its phonon energy is from the cell's curvature along Q about that minimum, and its Huang–Rhys factor counts the phonons in its relaxation. A barrier on the curves is the least classical energy at which the two states meet, with the carrier at its band's edge. Tunnelling or a crossing off the line can make a real activation energy far lower, and a repulsive centre's field adds to it. Marcus's is (released − λ)²/4λ, for the mean relaxation energy λ, where the two are within twofold. A capture is inverted if it releases more than the final charge's relaxation energy. Light's energies are vertical ones, between the level and that band's edge. They're given where they lie in the gap and both charges keep the carrier on the defect, and don't show that it glows. A width is at half height, for a Gaussian. It takes one vibration along the line for all those in the cell, and so is narrower than they would give wherever soft and stiff ones both take part. A cross-section is for direct capture by many phonons alone, into one final structure, and is the coefficient over √(3kT/m), with the density-of-states mass. It leaves out capture through excited or hydrogen-like states, other vibrations, Auger capture and light, so a real one can be far larger. The carrier is taken to be in its band, though many oxides trap holes by themselves. A host's atom between the sites, with an empty site beside it, has sometimes just swung aside by about 1 Å, with its bonds whole. A small v is a vacancy.", "notes_with_values_in_HSE06_unless_they_name_another_method": ["In this host HSE06 traps a hole with no defect, about 0.24 eV from its band's edge. So a defect binds one only by as much as its level is deeper than that.", "Some of these results are doubtful; see the notes after them."], "band_gap_eV": {"HSE06": 4.21, "DD-r²SCAN": 5.54, "HISS": 5.39, "r²SCAN": 3.02}, "level_above_valence_band_eV": {"HSE06": 3.17, "DD-r²SCAN": 3.64, "HISS": 3.39, "r²SCAN": 2.63}, "distance_between_the_minima_u½Å": {"HSE06": 1.59, "DD-r²SCAN": 1.6, "HISS": 1.62, "r²SCAN": 1.54}, "longest_move_of_an_atom_Å": {"HSE06": 0.12, "DD-r²SCAN": 0.13, "HISS": 0.13, "r²SCAN": 0.11}, "part_of_each_relaxation_energy_from_ions_beyond_the_cell_eV": 0.3, "states": [{"charge": 2, "net_spin_μB": 0, "structure_in_HSE06": "One Hf lies on a 6-fold site of Ga, with 6 O at 2.01 to 2.16 Å. One Ti lies on a 6-fold site of Ga, with 6 O at 1.85 to 2.12 Å. Those two atoms are 3.25 Å apart.", "relaxation_energy_eV": {"HSE06": 1.08, "DD-r²SCAN": 1.14, "HISS": 1.18, "r²SCAN": 0.96}, "phonon_energy_meV": {"HSE06": 53, "DD-r²SCAN": 55, "HISS": 56, "r²SCAN": 50}, "Huang_Rhys_factor": {"HSE06": 18.0, "DD-r²SCAN": 19.0, "HISS": 20.0, "r²SCAN": 17.0}}, {"charge": 1, "net_spin_μB": 1, "structure_in_HSE06": "One Hf lies on a 6-fold site of Ga, with 6 O at 2.02 to 2.15 Å. One Ti lies on a 6-fold site of Ga, with 6 O at 1.94 to 2.16 Å. Those two atoms are 3.21 Å apart.", "relaxation_is_a_rough_one_from_an_extended_curve_in": "r²SCAN", "relaxation_energy_eV": {"HSE06": 1.09, "DD-r²SCAN": 1.18, "HISS": 1.22, "r²SCAN": 0.81}, "phonon_energy_meV": {"HSE06": 50, "DD-r²SCAN": 52, "HISS": 53, "r²SCAN": 46}, "Huang_Rhys_factor": {"HSE06": 20.0, "DD-r²SCAN": 21.0, "HISS": 21.0, "r²SCAN": 15.0}}], "electron_capture": {"reaction": "Hf_Ga–Ti_Ga(+2) + e⁻ → Hf_Ga–Ti_Ga(+1)", "centre": "attractive", "energy_released_eV": {"HSE06": 1.04, "DD-r²SCAN": 1.9, "HISS": 2.0, "r²SCAN": 0.39}, "barrier_rests_on_an_extended_curve_in": "r²SCAN", "barrier_on_the_curves_eV": {"HSE06": 0.0, "r²SCAN": 0.06}, "Marcus's_barrier_eV": {"HSE06": 0.0, "DD-r²SCAN": 0.12, "HISS": 0.13, "r²SCAN": 0.07}, "emitted_light_eV": {"DD-r²SCAN": 0.72, "HISS": 0.78}, "absorbed_light_that_frees_the_carrier_eV": {"HSE06": 2.12, "DD-r²SCAN": 3.04, "HISS": 3.18, "r²SCAN": 1.35}, "direct_multiphonon_cross_section_at_300_K_cm²": {"HSE06": 1.6e-14, "DD-r²SCAN": 1.6e-15, "HISS": 1.2e-15, "r²SCAN": 2.2e-15}, "its_range_among_the_hybrids_in_decades": 1.1, "in_HSE06": {"coupling_eV_per_u½Å": 0.02, "coupling_taken_at": "Hf_Ga–Ti_Ga(+1)", "Sommerfeld_factor_at_300_K": 15.0, "coefficient_at_300_K_cm³_per_s": 3.5e-07, "cross_section_cm²": {"150 K": 3.4e-14, "450 K": 9.4e-15}, "its_activation_energy_near_300_K_eV": -0.03}}, "hole_capture": {"reaction": "Hf_Ga–Ti_Ga(+1) + h⁺ → Hf_Ga–Ti_Ga(+2)", "centre": "repulsive", "energy_released_eV": {"HSE06": 3.17, "DD-r²SCAN": 3.64, "HISS": 3.39, "r²SCAN": 2.63}, "Marcus's_barrier_eV": {"HSE06": 1.0, "DD-r²SCAN": 1.32, "HISS": 0.99, "r²SCAN": 0.85}, "emitted_light_eV": {"HSE06": 2.09, "DD-r²SCAN": 2.5, "HISS": 2.21, "r²SCAN": 1.67}, "its_width_at_0_K_eV": {"HSE06": 0.58, "DD-r²SCAN": 0.6, "HISS": 0.61, "r²SCAN": 0.55}, "absorbed_light_that_frees_the_carrier_eV": {"DD-r²SCAN": 4.82, "HISS": 4.61}, "doubts_on_the_cross_section": "A point charge overstates the repulsion of so heavy or weakly screened a carrier.", "direct_multiphonon_cross_section_at_300_K_cm²": {"HSE06": "under 1e-24", "DD-r²SCAN": "under 1e-24", "HISS": "under 1e-24", "r²SCAN": "under 1e-24"}, "in_HSE06": {"coupling_eV_per_u½Å": 0.0043, "coupling_taken_at": "Hf_Ga–Ti_Ga(+2)", "Sommerfeld_factor_at_300_K": 1.4e-05}}, "agreement_between_methods": {"the_level_lies": {"in the gap's upper half": "HSE06, DD-r²SCAN, HISS and r²SCAN"}, "the_lower_barrier_on_the_curves_is": {"the electron's": "HSE06, DD-r²SCAN, HISS and r²SCAN"}, "the_electron's_capture_is": {"not inverted": "HSE06 and r²SCAN", "inverted": "DD-r²SCAN and HISS"}, "the_hole's_capture_is": {"inverted": "HSE06, DD-r²SCAN, HISS and r²SCAN"}, "range_of_λ_among_the_hybrids_as_percent_of_its_mean": 10}, "atoms_in_HSE06": {"orbital_that_takes_the_carrier": "By Löwdin's projections at x = 0.5 and one k-point, which can make like atoms differ, it has 86% on Ti1 (mostly d), and 0% on the half of the atoms that is furthest from the defect.", "bonds_and_near_distances_that_change_most_Å_from_+2_to_+1": ["O1–Ti1 1.849 → 1.992", "O2–Ti1 1.870 → 2.008", "Ga1–O1 2.040 → 1.932", "Ga2–O2 2.022 → 1.925", "Ga3–O10 2.189 → 2.128", "O11–Ga4 2.148 → 2.089"], "columns": "atom | place at x = 0, in Å from the defect's middle | move to x = 1, in Å | moments at x = 0 and 1, in μB | Bader charges likewise", "nearest_atoms": ["Hf1 | -0.89 -0.77 -1.12 | 0.01 -0.01 0.00 | 0.00 0.01 | 2.77 2.77", "Ti1 | 0.89 0.77 1.12 | 0.01 0.00 -0.06 | 0.00 0.87 | 2.45 2.09", "O1 | 0.56 2.23 2.20 | -0.05 0.11 0.01 | 0.00 0.02 | -1.27 -1.34", "O2 | 0.57 -0.73 2.19 | -0.05 -0.10 0.02 | 0.00 0.02 | -1.27 -1.34", "O3 | 2.77 0.75 1.36 | 0.05 -0.01 0.01 | 0.00 0.00 | -1.29 -1.34", "O4 | -0.53 -2.37 -2.27 | -0.01 -0.01 -0.01 | 0.00 0.00 | -1.35 -1.35", "O5 | -0.54 0.84 -2.27 | 0.01 0.00 0.00 | 0.00 0.00 | -1.35 -1.35", "O6 | -2.89 -0.76 -1.41 | 0.00 -0.01 -0.01 | 0.00 0.00 | -1.35 -1.36", "O7 | -1.02 0.75 0.41 | -0.03 0.01 -0.04 | 0.00 0.00 | -1.37 -1.39", "O8 | 1.01 2.24 -0.38 | -0.01 0.10 -0.02 | 0.00 0.01 | -1.34 -1.36", "O9 | 1.09 -0.73 -0.37 | -0.01 -0.10 -0.02 | 0.00 0.01 | -1.38 -1.39", "O10 | -1.01 -2.28 0.40 | -0.03 -0.04 -0.03 | 0.00 0.00 | -1.37 -1.37", "Ga1 | 0.87 3.85 0.99 | -0.01 -0.02 0.03 | 0.00 0.01 | 2.05 2.05", "Ga2 | 0.90 -2.36 1.04 | 0.00 0.02 0.03 | 0.00 0.01 | 2.05 2.05", "Ga3 | -0.87 -3.90 -1.07 | -0.01 0.01 0.02 | 0.00 0.00 | 2.05 2.05", "O11 | -1.02 3.77 0.36 | -0.03 0.04 -0.02 | 0.00 0.00 | -1.34 -1.34", "Ga4 | -0.87 5.36 -1.08 | -0.01 -0.01 0.01 | 0.00 0.00 | 2.05 2.05"]}, "curves_in_HSE06": {"columns": "x | Q in u½Å | the cell's energy in eV above its own minimum, of Hf_Ga–Ti_Ga(+2) | of Hf_Ga–Ti_Ga(+1). Brackets mark a point that the curve leaves out, as one charge's electrons are changing their state there or before it, and a dash one that wasn't obtained.", "points": ["-1.60 | -2.55 | 2.625 | –", "-1.21 | -1.92 | 1.420 | –", "-0.82 | -1.30 | 0.617 | –", "-0.41 | -0.66 | 0.152 | (1.319)", "0.00 | 0.00 | 0.000 | 0.795", "0.25 | 0.40 | 0.052 | 0.445", "0.50 | 0.79 | 0.203 | 0.196", "0.75 | 1.19 | 0.447 | 0.048", "1.00 | 1.59 | 0.779 | 0.000", "1.42 | 2.26 | 1.531 | 0.135", "1.90 | 3.01 | 2.630 | 0.593", "2.39 | 3.79 | 4.042 | 1.394", "2.90 | 4.62 | 5.826 | 2.596"]}, "host_crystal": {"primitive_cell_Å": ["0.0000 3.0398 0.0000", "-1.3888 0.0000 5.6410", "6.1283 -1.5199 0.0022"], "supercell_matrix": [[-2, -2, -1], [-4, 1, 0], [1, -1, -2]], "nearest_image_Å": 12.6, "means_over_directions_in_r²SCAN": {"optical_permittivity": 3.78, "static_permittivity": 11.0, "mean_longitudinal_optical_phonon_meV": 80}, "masses_of_one_band_and_valley_in_HSE06": {"electron": {"density_of_states": 0.27, "harmonic_mean": 0.27}, "hole": {"density_of_states": 3.7, "harmonic_mean": 3.6}}}, "notes_on_the_results": {"notes_with_values_in_HSE06_unless_they_name_another_method": ["This Hf_Ga–Ti_Ga(+1) lies 0.03 eV above the lowest that was found at that charge. The level between the two charges' lowest states is at 3.14 eV from the valence band's edge.", "In the search for starts this pair at +2 lay above its separated parts at every Fermi level, so there it isn't bound, and would last only while they can't move.", "When the lowest Hf_Ga–Ti_Ga(+1) was given a hole, it relaxed to a state 0.06 eV above the lowest Hf_Ga–Ti_Ga(+2)."]}, "run_times": ["HSE06 relaxation and search for lower electronic states in our DFT code, 4 runs (170 atoms): 24 to 51 s each on one H100.", "HSE06 in our DFT code: both charges' relaxations, the points of both curves, and the searches for lower electronic states (170 atoms): 233 s on one H100.", "HSE06 relaxation of the perfect supercell, and band edges in the primitive cell, in our DFT code (170 atoms): 19 s on one H200.", "HSE06 electron–phonon couplings with the band edges in our DFT code (170 atoms): 195 s on one H100.", "DD-r²SCAN in our DFT code: both charges' relaxations, the points of both curves, and the searches for lower electronic states (170 atoms): 329 s on one H100.", "DD-r²SCAN relaxation of the perfect supercell, and band edges in the primitive cell, in our DFT code (170 atoms): 17 s on one H200.", "HISS in our DFT code: both charges' relaxations, the points of both curves, and the searches for lower electronic states (170 atoms): 295 s on one H100.", "HISS relaxation of the perfect supercell, and band edges in the primitive cell, in our DFT code (170 atoms): 51 s on one H200.", "r²SCAN in our DFT code: both charges' relaxations, the points of both curves, and the searches for lower electronic states (170 atoms): 1,310 s on 32 vCPUs (AMD EPYC 9755).", "r²SCAN relaxation of the perfect supercell, and band edges in the primitive cell, in our DFT code (170 atoms): 20 s on 32 vCPUs (AMD EPYC)."]}